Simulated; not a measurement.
{"molecule": "AlOF", "what": "The cross section and rate for the ionisation of fluorooxoaluminium by electrons, with its polarisability, in the gas", "formula": "AlFO", "about": "Each species is calculated as one molecule in vacuum, in its lowest form found. Molecules are chosen to fill series, and some have never been made.", "series": ["The ions of MOF, in the gas", "The ions of Al(O)X, in the gas", "The ions of AlOFₙ, in the gas"], "method": {"structure": "The lowest form found of the neutral, a singlet, from starts that the learned potential OrbMol-v2 proposed. It was relaxed in ωB97X-D3(BJ), in PySCF.", "cross_section": "The binary-encounter-Bethe (BEB) model of Kim and Rudd (Phys. Rev. A 50, 3954), a formula with no fitted constant, on the binding and kinetic energies of Hartree–Fock orbitals from PySCF 2.15.1. Those are in def2-TZVP. The level with the largest share (99%) of the orbital that ωB97X-D3(BJ)'s ion lacks is moved to ωB97M-V's vertical ionisation energy, as is any that lies above that, and the others keep Hartree–Fock's energies, which are often too deep. The rates depend strongly on those levels, so they're rougher than the peak. It's the total over all the ions that a collision gives, but leaves out excitation followed by autoionisation. Orbitals of like energies are listed together. Atoms beyond Ne have that basis uncontracted, and SBKJC core potentials, after Huo and Kim (Chem. Phys. Lett. 319, 576). Ionisation from those cores is left out.", "on_G₀W₀'s_levels": "The same sum, on ωB97X-D3(BJ)'s orbitals in that basis, with their binding energies from PySCF's G₀W₀ (density-fitted, by analytic continuation), and with no level moved. Each estimates a band of the photoelectron spectrum, without spin–orbit coupling, though beyond about 20 eV a real band often breaks up into satellites. Levels that DFT puts deeper than 40 eV only keep DFT's energies, and are marked so. A level's make-up is Löwdin's, in the free atoms' orbitals.", "dipole_and_polarisability": "ωB97M-V without its VV10 term, in PySCF, with all electrons in x2c-TZVPPall and diffuse functions. The polarisability is the electronic part alone, from the dipole in small static fields."}, "checks_against_measurements": ["On 13 measured peak cross sections of main-group molecules (etchants, CO2 and halides of Si, Ga, Ge and Sn), BEB on Hartree–Fock's levels is off by a mean of 1.54 Å² (20.6%), and it misses the limits that were set beforehand (20% in values, 50% in their differences, and 85% of those with the right sign). Its mean signed error is -9.8%, and its largest is 3.71 Å². Its differences between related molecules are 38% off, and 10 of the 11 that are clearly not zero have the right sign. On those 13, BEB on G₀W₀'s levels is off by 22.7%, and misses the limits too. On 7 more (alcohols, oxides of nitrogen and C2H2), which are too few to judge, the two are off by 12.5% and 20.6%, or 16.1% and 19.5% with a rough value for SiMe4.", "The rates, and the cross sections away from the peak, aren't checked.", "On 240 measured photoelectron bands up to 20 eV, of 50 small closed-shell molecules with no metal (matched in order), G₀W₀ is off by a mean of 0.24 eV (1.6%) and at most 1.0 eV, which passes the limit of 3% that was set beforehand. On 58 measured first bands of closed shells, many with heavy atoms, G₀W₀ is off by a mean of 0.15 eV (1.3%) and at most 0.5 eV, which passes the limit of 3% that was set beforehand. Radicals' aren't checked.", "On 16 measured polarisabilities (of hydrides, halides, three metallocenes and OsO4), ωB97M-V is off by a mean of 0.31 Å³ (3.6%), which passes the limit of 6% that was set beforehand, as do its trends. It had no case like this one, so this counts as unchecked."], "vertical_ionisation_energy_eV": {"ωB97M-V": 10.45, "PBE0-D3(BJ)": 10.41, "r²SCAN-D4": 10.5, "B2GP-PLYP-D3(BJ)": 10.61, "CCSD(T)": 10.62}, "Hartree–Fock_orbitals_[binding_eV,kinetic_eV,electrons]": [[11.4, 50.9, 4, "moved to the ionisation energy"], [12.8, 53.8, 2], [18.8, 80.3, 4], [20.2, 78.0, 2], [32.0, 74.8, 2], [43.8, 104.0, 2], [557.5, 794.7, 2], [716.3, 1013.4, 2]], "BEB_cross_section_Å²": {"12 eV": 0.277, "15 eV": 0.927, "20 eV": 1.91, "30 eV": 3.5, "50 eV": 4.93, "70 eV": 5.37, "100 eV": 5.41, "200 eV": 4.55, "500 eV": 2.81, "1000 eV": 1.74}, "its_peak": {"eV": 86, "Å²": 5.44}, "BEB_rate_coefficient_for_Maxwellian_electrons_m³_per_s": {"kT = 2 eV": {"value": 1.4e-16, "with_the_methods'_highest_and_lowest_ionisation_energies": [1.3e-16, 1.5e-16]}, "kT = 3 eV": {"value": 1.1e-15, "with_the_methods'_highest_and_lowest_ionisation_energies": [1.1e-15, 1.2e-15]}, "kT = 5 eV": {"value": 7.2e-15, "with_the_methods'_highest_and_lowest_ionisation_energies": [6.9e-15, 7.3e-15]}, "kT = 10 eV": {"value": 3.6e-14, "with_the_methods'_highest_and_lowest_ionisation_energies": [3.5e-14, 3.7e-14]}}, "on_G₀W₀'s_levels": {"G₀W₀_levels_[binding_eV,kinetic_eV,electrons,make-up]": [[10.6, 52.1, 4, "86% O 2p"], [11.8, 55.5, 2, "81% O 2p"], [16.9, 80.4, 4, "95% F 2p"], [18.3, 78.3, 2, "90% F 2p"], [27.1, 76.1, 2, "82% O 2s"], [37.9, 104.8, 2, "89% F 2s"], [521.4, 794.0, 2, "100% O 1s", "DFT's"], [674.5, 1012.9, 2, "100% F 1s", "DFT's"]], "BEB_cross_section_Å²": {"12 eV": 0.243, "15 eV": 0.945, "20 eV": 2.06, "30 eV": 3.77, "50 eV": 5.31, "70 eV": 5.78, "100 eV": 5.8, "200 eV": 4.87, "500 eV": 3.01, "1000 eV": 1.86}, "its_peak": {"eV": 85, "Å²": 5.85}, "BEB_rate_coefficient_for_Maxwellian_electrons_m³_per_s": {"kT = 2 eV": 1.4e-16, "kT = 3 eV": 1.2e-15, "kT = 5 eV": 7.6e-15, "kT = 10 eV": 3.9e-14}, "agreement": "Its first level, at 10.63 eV, is 2% above ωB97M-V's vertical ionisation energy. Its peak is 7% above that on Hartree–Fock's levels, and its rate at kT = 3 eV is 2% above theirs."}, "in_ωB97M-V": {"dipole_moment_D": 3.48, "mean_polarisability_Å³": 4.49}, "atoms_in_ωB97X-D3(BJ)_Å": "Al 0.000 0.000 0.000; O -1.309 0.423 0.800; F 1.345 -0.435 -0.822", "run_times": ["ωB97X-D3(BJ) relaxations of a neutral species, with its vibrations, and its single points in four functionals and with spin–orbit coupling, and its ions at that structure, its Hartree–Fock orbitals and its dipole in small fields, in PySCF (3 atoms): 74 s on 4 vCPUs (AMD EPYC).", "ωB97X-D3(BJ) single points of a neutral and its cation, with the neutral's Hartree–Fock orbitals and G0W0 levels, in PySCF (3 atoms): 21 s on 4 vCPUs (Intel Xeon)."]}